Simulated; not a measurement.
{"material": "C2/c Nb₂O₅(100) on P6₃/mmc Ru(0001)", "what": "A dielectric film's permittivity, and the inverse capacitance of its ideal interface, calculated in r²SCAN+rVV10", "check_against_measurements": "The interface capacitance from this method failed its check against measurements, so it is only an ideal, abrupt interface's and shouldn't be taken for a real device's. On six measured capacitors it did worse than guessing, being about 60 m²/F too low for two of amorphous Al₂O₃, for which sapphire stood in, and from 7 too low to 9 too high for the others. The permittivities were far better than guessing, but also missed the bars that were set beforehand: the static one through a few crystals with soft modes, and the electronic one narrowly.", "cell": {"method": "Both lattices are from r²SCAN+rVV10 in VASP, and the electrode is strained to fit the film. This is the pair's smallest fit, whose faces needn't be those that would grow. The learned potential PET-MAD, with D3's dispersion, relaxed 32 placings and chose the endings and how the two lie. r²SCAN+rVV10 in our DFT code then relaxed the stack to 0.01 eV/Å, within any symmetry that it nearly had, and with the electrode's last 3 Å held where that potential left it. The DFT runs have no spin. It wasn't searched for unstable modes, and nothing tests whether the two would react.", "film": {"bulk_lattice_lengths_A": [12.77, 4.868, 5.545], "atoms": 56, "thickness_between_outer_atoms_A": 23.4, "plane_at_the_interface_before_relaxing": "2 O"}, "electrode": {"bulk_lattice_lengths_A": [2.699, 2.699, 4.267], "atoms": 24, "thickness_between_outer_atoms_A": 10.4, "plane_at_the_interface_before_relaxing": "4 Ru", "strain_in_the_plane": "+4.1% and +2.7%"}, "shortest_distance_across": "2.02 Å, from the electrode's Ru to the film's O"}, "definitions": "The permittivity is along the film's normal. For a film of thickness t, 1/C per area is t/(ε ε₀) plus this one interface's inverse capacitance, and a capacitor's other interface adds its own. t counts from where the film would begin if all its atoms had the density of its middle, and each Å by which that plane is moved into the film adds 11.29/ε m²/F. A negative value only means that the film acts thinner than t. The added oxide thickness is the same quantity in Å of SiO₂. The electrode's imperfect screening is included. A small part of that, the Fermi level's rise within its bands, was worked out from its levels outside the program. Here t counts from 1.13 Å above the electrode's highest atom. Our DFT code's own output counts t from the input's dielectric_boundary, midway between the two sides, and lacks that small part, so it prints another value.", "with_relaxed_ions": {"method": "r²SCAN+rVV10, on 6×5 k-points with 0.15 eV of Gaussian smearing. A charged sheet over the film draws in 3×10¹² holes per cm², and the values come from a straight line through the potential's change in the film. The ions relax in its field, at 0 K, with the film free along its normal and in shear but clamped in its plane. Constant forces cancel those that the first relaxation left. Electrons were tried first, with frozen ions, and gave no value.", "program": "Our DFT code (PAW, 500 eV)", "known_error": "The permittivity was a median of 4% from measurements at room temperature, on 39 crystals, but four of the five measured above 30 came out 18 to 110% too high. The inverse capacitance failed its check, and in trials on about 40 stacks a thicker film, a tighter relaxation or an electrode's finer k-mesh moved it by up to 0.8 m²/F, but for one that then fell into another structure.", "warnings": ["Some of these results are doubtful; see the notes after them."], "errors_from_the_lines_bend_and_any_leak_alone": {"permittivity": 4.0, "inverse_capacitance_m2_per_F": 0.4}, "static_permittivity": 39.7, "inverse_interface_capacitance_m2_per_F": 0.1, "added_oxide_thickness_A": 0.0, "notes_on_the_results": {"warnings": ["The gate stack's results may be far off because 0.6% of the carriers leaked into the film. Try fewer carriers or a smaller smearing width. If the film atoms closest to the channel are conducting, move dielectric_boundary past them.", "The gate stack's results may be inaccurate because the permittivity varies by 10.8% near the middle of the film. Use a thicker film of one material.", "So high a permittivity rests on a soft mode, and is very sensitive to the lattice and the temperature."]}}, "with_frozen_ions": {"method": "r²SCAN+rVV10, on 6×5 k-points with 0.15 eV of Gaussian smearing. A charged sheet over the film draws in 3×10¹² holes per cm², and the values come from a straight line through the potential's change in the film. The ions are frozen. Electrons were tried first, with frozen ions, and gave no value.", "program": "Our DFT code (PAW, 500 eV)", "known_error": "The permittivity was 5% too high on average, against 36 measured crystals. This inverse capacitance wasn't compared with measurements. A k-mesh twice as fine moved it by up to 0.3 m²/F on ten electrodes. VASP repeated it within 0.5 on five of the six stacks that had a value in both codes.", "warnings": ["Some of these results are doubtful; see the notes after them."], "errors_from_the_lines_bend_and_any_leak_alone": {"permittivity": 0.07, "inverse_capacitance_m2_per_F": 0.3}, "electronic_permittivity": 5.84, "inverse_interface_capacitance_m2_per_F": -3.3, "added_oxide_thickness_A": -1.1, "notes_on_the_results": {"warnings": ["The gate stack's results may be far off because 1.1% of the carriers leaked into the film. Try fewer carriers or a smaller smearing width. If the film atoms closest to the channel are conducting, move dielectric_boundary past them.", "The gate stack's results may be inaccurate because the permittivity varies by 1.2% near the middle of the film. Use a thicker film of one material."]}}, "bulk_crystal": {"method": "The dielectric response of the film's bulk crystal in r²SCAN+rVV10, along the film's normal, at 0 K and in a fixed cell", "program": "our DFT code", "known_error": "Against measurements, the electronic value was 5% too high on average (41 crystals). The static one was a median of 5% off (43), but up to 60% too high where a mode is soft, and over three times too high in rutile.", "pressure_at_this_lattice_GPa": 0.1, "static_permittivity": 39.3, "electronic_permittivity": 5.78}, "structure": {"about": "As relaxed above. The first 56 atoms are the film's.", "cell_in_the_plane_A": [[4.868, 0.0], [0.0, 5.545]], "symbols": "O O Nb Nb O O O O O O Nb Nb O O O O Nb Nb O O O O O O Nb Nb O O O O Nb Nb O O O O O O Nb Nb O O O O Nb Nb O O O O O O Nb Nb O O Ru Ru Ru Ru Ru Ru Ru Ru Ru Ru Ru Ru Ru Ru Ru Ru Ru Ru Ru Ru Ru Ru Ru Ru", "positions_A": "2.51 3.39 41.66; 2.18 0.62 41.66; 3.42 1.76 40.87; 1.26 4.53 40.87; 4.66 0.35 40.85; 0.03 3.12 40.85; 1.85 4.65 39.07; 2.84 1.87 39.07; 0.18 1.01 37.74; 4.50 3.78 37.74; 1.16 5.09 37.35; 3.52 2.32 37.35; 2.00 3.22 36.53; 2.69 0.44 36.53; 0.26 4.93 35.44; 4.43 2.16 35.44; 1.09 3.05 34.63; 3.60 0.27 34.62; 2.07 1.59 34.24; 2.62 4.36 34.24; 4.29 0.74 32.90; 0.39 3.52 32.91; 2.62 2.68 31.57; 2.07 5.45 31.57; 3.61 1.22 31.18; 1.09 3.99 31.19; 4.43 4.88 30.37; 0.26 2.11 30.37; 2.70 1.05 29.28; 1.99 3.82 29.28; 3.52 4.71 28.47; 1.17 1.94 28.45; 4.50 3.25 28.08; 0.19 0.48 28.08; 1.86 2.41 26.73; 2.83 5.18 26.75; 0.20 4.35 25.42; 4.51 1.56 25.39; 1.19 2.90 25.00; 3.56 0.08 25.04; 2.01 1.00 24.22; 2.70 3.77 24.20; 0.29 2.72 23.11; 4.43 -0.08 23.11; 1.13 0.81 22.40; 3.64 3.61 22.20; 2.05 4.89 21.90; 2.66 2.12 21.87; 4.16 4.06 20.48; 0.45 1.35 20.68; 2.88 0.58 18.47; 2.23 3.12 18.54; 3.70 4.38 18.53; 1.20 1.50 18.98; 4.69 2.50 18.23; 0.55 5.29 18.36; 0.98 0.76 6.00; 0.15 2.14 8.01; 0.97 0.76 10.11; 0.15 2.16 12.20; 0.98 0.78 14.28; 0.12 2.23 16.25; 0.98 3.53 6.00; 0.15 4.92 8.01; 0.97 3.54 10.11; 0.14 4.95 12.21; 0.96 3.58 14.28; 0.27 4.97 16.33; 3.41 2.14 6.00; 2.59 3.53 8.01; 3.40 2.15 10.11; 2.59 3.53 12.22; 3.39 2.12 14.31; 2.49 3.38 16.37; 3.41 4.92 6.00; 2.59 0.76 8.01; 3.40 4.92 10.10; 2.59 0.75 12.20; 3.40 4.89 14.30; 2.62 0.72 16.31"}, "run_times": ["structure search with the learned potential PET-MAD and D3 (80 atoms): 109 s on 16 vCPUs (AMD EPYC).", "r²SCAN+rVV10 relaxation of the stack in our DFT code (80 atoms): 653 s on 16 vCPUs (AMD EPYC).", "r²SCAN+rVV10 gating of the stack with frozen ions in our DFT code, 2 runs (80 atoms): 465 to 751 s each on 16 vCPUs (AMD EPYC, Intel Xeon).", "r²SCAN+rVV10 gating of the stack with relaxed ions in our DFT code (80 atoms): 1,516 s on 32 vCPUs (AMD EPYC).", "r²SCAN+rVV10 dielectric response of the bulk crystal in our DFT code (14 atoms): 146 s on 16 vCPUs (AMD EPYC)."]}